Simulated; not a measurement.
{"formula": "C14H14ClN", "space_group": "P-1", "property": "refractive index and optical absorption", "method": {"name": "r²SCAN+rVV10 by independent particles, moved to HSE06's gap, without excitons, local fields, phonons or spin–orbit coupling", "program": "dft", "known_error": "In our tests on three crystals of molecules or rare-gas atoms the refractive index was 6 to 9% too high, partly because their relaxed cells are denser than the measured ones."}, "notes": ["Local fields, which are strong in a molecule or a molecular ion, would lower the index most along its bonds, and can halve the birefringence.", "The onsets rest on HSE06's gap, which is too narrow in such crystals, and leave out excitons, which lower a real edge and so take back much of that error, or reverse it. In our two tests, that gap lay 0.3 and 0.4 eV above the measured edge of absorption.", "Coordinates of k are in the reciprocal axes of the conventional cell.", "The remaining notes are on the crystal's structure and ground state.", "In a crystal of molecules, the gap in r²SCAN+rVV10 was typically 35 to 45% narrower than by G₀W₀ in our tests."], "values": {"refractive_index_at_long_wavelengths": 1.84, "electronic_permittivity": 3.38, "refractive_index_at_589_nm": 1.91, "refractive_index_at_589_nm_by_polarisation": {"at 12° from b": 1.59, "at 43° from a": 1.95, "at 40° from c": 2.13}, "birefringence_at_long_wavelengths": 0.448, "birefringence_at_589_nm": 0.535, "abbe_number": 16, "onset_of_direct_absorption_at_1_per_μm_eV": 3.93, "onset_above_band_gap_eV": 0.12, "onset_of_direct_absorption_at_10_per_μm_eV": 3.95, "direct_absorption_at_589_nm_per_μm": 0, "efficiency_of_an_ideal_solar_cell_0.5_μm_thick_by_direct_absorption_percent": 0.1}, "structure": {"cell": {"a": 7.926, "b": 8.458, "c": 8.857, "alpha": 93.09, "beta": 94.78, "gamma": 113.97}, "sites": [["C", "2i", -0.0105, 0.1654, 0.1551], ["C", "2i", 0.0304, 0.1572, 0.3073], ["C", "2i", 0.1332, 0.2346, 0.0622], ["C", "2i", 0.2087, 0.7979, 0.3549], ["C", "2i", 0.2168, 0.2173, 0.3728], ["C", "2i", 0.2296, 0.6406, 0.4195], ["C", "2i", 0.2761, 0.8346, 0.1991], ["C", "2i", 0.316, 0.2914, 0.1222], ["C", "2i", 0.3622, 0.2828, 0.278], ["C", "2i", 0.4196, 0.681, 0.4974], ["C", "2i", 0.4226, 0.2589, 0.5861], ["C", "2i", 0.4469, 0.2477, 0.7546], ["C", "2i", 0.4548, 0.6674, 0.6501], ["C", "2i", 0.4842, 0.8892, 0.1968], ["H", "2i", 0.0772, 0.8972, 0.6188], ["H", "2i", 0.0618, 0.7747, 0.3477], ["H", "2i", 0.1539, 0.8808, 0.894], ["H", "2i", 0.0992, 0.2414, 0.9423], ["H", "2i", 0.1295, 0.59, 0.5008], ["H", "2i", 0.193, 0.5367, 0.327], ["H", "2i", 0.2013, 0.7174, 0.1195], ["H", "2i", 0.2386, 0.9364, 0.1561], ["H", "2i", 0.2831, 0.9135, 0.4356], ["H", "2i", 0.3109, 0.2187, 0.7925], ["H", "2i", 0.4263, 0.3426, 0.0504], ["H", "2i", 0.4379, -0.0117, 0.7314], ["H", "2i", 0.4562, 0.6251, 0.1891], ["H", "2i", 0.482, 0.0853, 0.9193], ["N", "2i", 0.25, 0.2102, 0.5243], ["Cl", "2i", 0.2737, 0.5907, 0.7631]], "relaxed_in": "r²SCAN+rVV10", "starting_structure": "a measured one from the Crystallography Open Database"}, "ground_state": {"method": "r²SCAN+rVV10", "program": "dft", "energy_above_hull_meV_per_atom": 176, "magnetic_order": "none"}, "notes_on_the_results": {"notes": ["Every transition is moved up by 0.70 eV, which makes the least direct gap 3.93 eV, as in HSE06. The band gap in HSE06 is 3.81 eV, and without phonons nothing is absorbed between the two.", "The transition across r²SCAN+rVV10's least direct gap, at the zone-boundary point k = (−0.5, 0.5, 0.5), is weak: its Kane energy 2|p|²/m is 0.73 eV, as a mean over polarisations. The first transition at that point whose mean Kane energy is 1 eV or more lies 0.39 eV higher. But absorption is strong just above that gap, so the transition across the least direct gap doesn't describe the edge.", "Some polarisation reaches 1 per μm at 3.93 eV, and at 4.36 eV all of them do, a spread of 0.43 eV. The first polarisation lies at 46° from a and the last at 8° from b, 84° apart.", "Up to 11 eV, the mean ε₂, smoothed by 0.1 eV, has 5 peaks, of which the lowest in energy and the most prominent are 4.5 at 4.4 eV, 4.7 at 5.0 eV, 1.8 at 7.2 eV and 2.0 at 10.0 eV.", "The remaining notes are on the crystal's structure and ground state.", "Its volume ends 9% smaller than in the measured structure from which it began. The calculation leaves out thermal and zero-point expansion."]}, "run_times": {"this_property": ["HSE06 single point with band energies (60 atoms, 12 k-points, bands at 7 k-points): 33 s on 16 vCPUs (Intel Xeon).", "r²SCAN+rVV10 single point with independent-particle optics (60 atoms, 36 k-points, 18-point k-mesh for the optics, 219 bands, k·p interpolation between the k-points): 37 s on 16 vCPUs (AMD EPYC).", "r²SCAN+rVV10 single point with independent-particle optics (60 atoms, 36 k-points, 1 k-point for the optics, 82 empty bands): 31 s on 16 vCPUs (AMD EPYC).", "Together these used 27 vCPU-minutes."]}}